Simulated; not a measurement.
{"formula": "Cu3VSe2S2", "space_group": "Cmm2", "property": "lattice thermal conductivity", "of": {"temperature_K": 300}, "method": {"name": "the phonons' Boltzmann equation with three-phonon, four-phonon and isotope scattering, and wave-like tunnelling between branches, on forces from r²SCAN", "program": "The DFT code, phono3py 4.13 and FourPhonon 1.3, with our own scripts for the force constants", "known_error": "In our test of r²SCAN near 300 K on 44 crystals that are bonded in three dimensions, it lay typically 13% above single crystals' measured values and 50% above polycrystals', and one in ten was off by a factor of 2."}, "notes": ["Se and S are ordered here on sites with like surroundings, over which a real sample may mix them at random. The conductivity is the ordered model's. Scattering by disorder is left out, so the disordered alloy's may be several times lower, above all where it mixes unlike masses.", "The conductivity is a mean over directions, for the perfect lattice as it is at 0 K, whether or not that survives to this temperature.", "The force constants were fitted to the forces in 178 randomly displaced supercells, with Born charges found by perturbation theory with r²SCAN.", "The strongest bonds set the cubic forces' share, which says little of a loosely held atom.", "The carriers' medians are weighted by the heat that each mode carries, and that of the free path needn't be the product of the other two. These medians follow whichever modes still carry the heat, so more scattering can raise them.", "Branches are counted from the lowest at each wavevector.", "The phonons' mesh has 1,386 wavevectors, and a listed mode's share of the heat is that of all its equivalent wavevectors together. The modes nearest Γ also stand for the longer waves that the mesh misses, so their shares, and those of the lowest frequencies, depend on the mesh.", "The grains' walls are taken to scatter every phonon. The values by axis within one grain include tunnelling.", "An element's sites are numbered in the order in which the structure lists them.", "Wavevectors q are in the reciprocal axes of the conventional cell.", "The remaining notes are on the crystal's structure and ground state.", "r²SCAN puts Cu's and Ag's filled d levels too high, so such a compound's gap is typically 0.6 to 1.1 eV too narrow, and can close."], "values": {"conductivity_W_per_m_K": 8.4, "conductivity_by_axis_W_per_m_K": {"a": 8.7, "b": 8.4, "c": 8.2}, "isotopically_pure_conductivity_W_per_m_K": 8.6, "conductivity_in_100_nm_grains_W_per_m_K": 4.0, "conductivity_by_axis_within_one_100_nm_grain_W_per_m_K": {"a": 4.0, "b": 4.0, "c": 3.8}, "frequency_below_which_heat_is_carried_in_100_nm_grains_cm-1": {"50%": 52, "90%": 83}, "percent_of_heat_by_the_lowest_three_branches_in_100_nm_grains": 86, "lattice_thermal_diffusivity_mm2_per_s": 4.6, "isochoric_heat_capacity_MJ_per_m3_K": 1.83, "heat_carriers": {"median_free_path_nm": 110, "median_speed_km_per_s": 2.0, "median_lifetime_ps": 46, "percent_of_heat_capacity_that_carries_half_the_heat": 0.97}, "frequency_below_which_heat_is_carried_cm-1": {"50%": 43, "90%": 72}, "percent_of_heat_by_frequency_cm-1": {"0 to 20": 13, "20 to 30": 18, "30 to 40": 15, "40 to 50": 18, "50 to 60": 13, "60 to 70": 12, "70 to 80": 5, "80 to 90": 3, "over 90": 3}, "percent_of_heat_by_branch": {"1": 30, "2": 30, "3": 34, "4": 3, "5": 2, "6": 1, "7 to 24": 1}, "modes_that_carry_the_most_heat": [{"branch": 3, "at": "q = (1/9, 0, 0)", "equivalent_wavevectors": 2, "frequency_cm-1": 20, "speed_km_per_s": 4.0, "lifetime_ps": 210, "percent_of_heat": 2.3}, {"branch": 1, "at": "q = (1/9, 1/7, 1/11)", "equivalent_wavevectors": 8, "frequency_cm-1": 21, "speed_km_per_s": 2.1, "lifetime_ps": 190, "percent_of_heat": 2.2}, {"branch": 3, "at": "q = (0, 0, 1/11)", "equivalent_wavevectors": 2, "frequency_cm-1": 24, "speed_km_per_s": 4.2, "lifetime_ps": 150, "percent_of_heat": 2.1}, {"branch": 3, "at": "q = (1/9, 1/7, 1/11)", "equivalent_wavevectors": 8, "frequency_cm-1": 37, "speed_km_per_s": 3.7, "lifetime_ps": 60, "percent_of_heat": 2.0}, {"branch": 1, "at": "q = (1/9, 0, 0)", "equivalent_wavevectors": 2, "frequency_cm-1": 10, "speed_km_per_s": 2.1, "lifetime_ps": 620, "percent_of_heat": 1.9}, {"branch": 3, "at": "q = (0, 1/7, 0)", "equivalent_wavevectors": 2, "frequency_cm-1": 24, "speed_km_per_s": 3.9, "lifetime_ps": 120, "percent_of_heat": 1.6}, {"branch": 2, "at": "q = (1/9, 0, 1/11)", "equivalent_wavevectors": 4, "frequency_cm-1": 19, "speed_km_per_s": 2.5, "lifetime_ps": 180, "percent_of_heat": 1.6}, {"branch": 2, "at": "q = (1/9, 1/7, 1/11)", "equivalent_wavevectors": 8, "frequency_cm-1": 25, "speed_km_per_s": 2.6, "lifetime_ps": 83, "percent_of_heat": 1.4}], "heat_capacity_weighted_anharmonic_linewidth_percent_of_frequency": 1.3, "cubic_forces_at_classical_thermal_displacements_percent_of_harmonic": 20, "four_phonon_percent_of_heat_carrying_phonons_scattering": 13, "tunnelling_percent_of_conductivity": 0}, "structure": {"cell": {"a": 7.615, "b": 7.886, "c": 5.475}, "sites": [["Cu", "2a", 0, 0, 0], ["Cu", "4c", 0.25, 0.25, 0.4821], ["V", "2a", 0, 0, 0.4928], ["Se", "4d", 0.2524, 0, 0.7372], ["S", "4e", 0, 0.2274, 0.258]], "relaxed_in": "r²SCAN", "starting_structure": "a calculated one from the Materials Project"}, "ground_state": {"method": "r²SCAN", "program": "dft", "energy_above_hull_meV_per_atom": 0, "magnetic_order": "none"}, "notes_on_the_results": {"notes": ["The conductivity would be 17% higher without four-phonon scattering, and 1% lower in the relaxation-time approximation.", "Our own correction for the longest sound waves, which phono3py's mesh samples poorly, gives 11% of the conductivity.", "By the fitted force constants, the lowest optical mode at Γ is 81 cm⁻¹, with 64% of its kinetic energy on Cu (38% on Cu2 and 26% on Cu1) and 31% on Se; and the lowest mode of the waves that double the cell, at q = (0, 0, 1/2), is 42 cm⁻¹, moving the atoms mostly along b, with 42% of its kinetic energy on Cu (40% on Cu2) and 42% on Se. A mode can be low because its atoms are heavy, so these shares needn't show which atom is held most loosely.", "A separate calculation of its harmonic spectrum, by frozen waves, found no imaginary mode at its own wavevectors."]}, "run_times": {"this_property": ["Drawing of randomly displaced supercells: 1 s on 4 vCPUs (AMD EPYC).", "r²SCAN single point, 78 runs: from 11 s (40 atoms, 9 k-points) to 22 s (40 atoms, 18 k-points) on 16 vCPUs (AMD EPYC), summing to 18 min.", "r²SCAN single point, 104 runs: from 16 s (24 atoms, 9 k-points) to 44 s (40 atoms, 2×2×2 k-mesh) on 4 vCPUs (AMD EPYC), summing to 54 min.", "r²SCAN DFPT permittivity and Born charges with their ground state (8 atoms, 128 k-points, further k-points of its own for the field's response): 16 s on 16 vCPUs (AMD EPYC).", "phono3py and FourPhonon, phonon Boltzmann transport with three-phonon scattering and randomly sampled four-phonon processes, after a fit of force constants to given forces (8 atoms, 1,386 three-phonon q-points): 3.1 min on 16 vCPUs (AMD EPYC).", "Together these used 9.4 vCPU-hours."]}}